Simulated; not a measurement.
{"fragment": "Si3H8", "formula": "Si3H8", "covered_by": "(Cp)*, 3 in the cell, or 1.9 a nm²", "abbreviations": {"Cp": "cyclopentadienyl, C5H5"}, "face": "CoSi(100)", "about": "Part of a network of reactions for the thermal atomic layer deposition of CoSi on itself. The slab was cut from the crystal at rev-vdW-DF2's lattice (a = 4.419 Å), and is 7.5 Å thick, with its lowest 50% of atoms held and Co and Si outermost. In rev-vdW-DF2 it had the lowest surface energy, by only 1 to 3%, of 29 endings of 6 low-index faces that aren't polar, each in its smallest cell, at chemical potentials midway between those of the film's equilibria with its two neighbouring solids. In rev-vdW-DF2's tests of this slab with Cl, CO and an adatom, a finer k-mesh than the energies' moved an energy of adsorption by up to 0.008 eV (0.5%), a wider cell (where the site was the same) by 0.005 eV (0.3%), and more held layers by 0.01 eV (0.7%), where the percentages are of those energies' mean size. The clean slab has no moment in rev-vdW-DF2, but r²SCAN+rVV10 has a magnetic state that is 20 meV an atom lower, which isn't used.", "method": "Plane-wave PAW DFT in our DFT code. rev-vdW-DF2 made the structures and vibrations, from starts that learned potentials proposed, and r²SCAN+rVV10, optB88-vdW and RPBE are single points on those structures. optB88-vdW is close kin to rev-vdW-DF2, so their agreement shows little. RPBE has no dispersion, so it binds large fragments too weakly, to the slab and to each other. A star marks what is adsorbed. Energies are electronic, with no zero-point energy unless they say so. PET-MAD ran with D3 dispersion. The slab is Co64Si64, with its lowest 64 atoms held, in a cell of 1.56 nm² by 25 Å, with a dipole correction. Its k-mesh is 2×2 shifted for structures and 2×2 shifted for energies, which are extrapolated from a Gaussian smearing of 0.2 eV. Each energy had a search for lower electronic states. rev-vdW-DF2's also tested for a magnet, and the other methods have spin only where it found one. In a bond or a structure the slab's atoms are marked (s) and the layer's (l), and z is from the slab's highest atom under the layer alone. Atoms count as bonded within 1.22 times the sum of their covalent radii plus 0.1 Å, and hollows of different stacking aren't told apart. Wavenumbers are with the slab held still, so by the reduced mass the stretch of a bond to one of its atoms is too low, by up to about half where that atom is much the lighter. The layer is held still too, so the stretch of a heavy atom's bond to one of its light atoms can be several times too low. The layer's copies are spectators, and whatever the equation names is added to them. Every structure has that same count, which stay whole on the slab but are arranged anew, and its energy is taken against the layer alone, as its own search arranged it, which needn't be the lowest way. What is added can squeeze the spectators into the rest of a small cell, which can cost more than on a wide face at this coverage. Only a metal atom that is added, bare or in a complex, may bond to spectators, and not if one of its ligands is their like. Any other bond to one counts as another species, and so as another step. Whether such a layer would form, or last at a process's temperature, isn't tested here.", "the_layer_alone_in_rev-vdW-DF2": {"copies_by_their_bonds": {"C to 1 Co (×2); C to 1 Si": 3}}, "known_errors": ["Against 9 binding energies of H, O and small molecules on Ru, Rh and Ir, derived from measurements, the mean absolute error was 0.33 eV (29% of the mean size) in rev-vdW-DF2, 0.49 (43%) in r²SCAN+rVV10, 0.33 (29%) in optB88-vdW and 0.29 (25%) in RPBE. In rev-vdW-DF2, all of them were too strong. RPBE's error is mostly that of NH₃ and two alkanes, which it binds too weakly or not at all. In rev-vdW-DF2, 7 differences between them of over 0.2 eV (0.61 on average) were 25% off, and 100% had the right sign. So rev-vdW-DF2 missed our pass mark (0.2 eV and 25%, with differences under 50% off and 85% right in sign). Trends between faces are barely tested. No measured case had a halogen, a precursor or a large ligand, or was on Mo or a compound.", "That check is of clean faces. Among spectators only two values were checked, water's binding among O on Ru and CO's barrier to burning among O on Rh (with 0.44 of a layer, against the measured 0.5), and the mean absolute error was 0.18 eV (20% of the mean size) in rev-vdW-DF2, 0.33 (37%) in r²SCAN+rVV10, 0.18 (21%) in optB88-vdW and 0.27 (30%) in RPBE. These are too few for a pass.", "A lower arrangement may exist. A fragment that is no step's reactant has seldom had such a start.", "Of 161 random states and tops on covered faces, a search twice as long from another seed found one lower by over 0.1 eV for 29 (18%), by 1.12 eV at most, and only a higher one for 25. It found one for 1 of the 2 that had none.", "In 14 random cases with no spin in the narrower cells, VASP's r²SCAN+rVV10 gave the saddles' heights over their two ends within 0.008 eV of this program's on average (1.0% of their mean size), and 0.04 eV at worst."], "search": "The learned potential PET-MAD relaxed 56 starts, and then 32 changes to the lowest. The starts brought the free molecule down onto the layer or into a hole in it, or took its poses from the clean face, so a lower form may lie behind a barrier. Some were set aside, as it broke up (21 starts). Another learned potential relaxed the lowest again. DFT relaxed 4 of the proposed structures.", "reaction": "Si3H8(g) → Si3H8*", "its_energy_eV": {"covered": {"rev-vdW-DF2": -3.12, "r²SCAN+rVV10": -3.62, "optB88-vdW": -2.81, "RPBE": -1.34, "range": "2.28 eV, 84% of their mean size (0.81 eV without RPBE)", "signs": "agree"}, "clean": {"rev-vdW-DF2": -3.47, "r²SCAN+rVV10": -4.01, "optB88-vdW": -3.15, "RPBE": -2.1}}, "rise_from_the_clean_face_eV": {"rev-vdW-DF2": 0.35, "r²SCAN+rVV10": 0.39, "optB88-vdW": 0.34, "RPBE": 0.76, "range": "0.42 eV, 91% of their mean size (0.05 eV without RPBE)", "signs": "agree"}, "entrance": "PET-MAD pressed the molecule through the layer onto the slab and lifted it off in several ways, and DFT relaxed only the highest point of the lowest one or two, with the height of its centre held and springs that keep its bonds from stretching far, which can raise it. A point whose layer then moved by over 0.8 Å is passed over, so the easiest way in may be lower. It lay 5.0 Å from the slab, and at -0.25 eV against the free molecule in rev-vdW-DF2. So no clear barrier over the gas was seen, but the potential may hide one further in.", "in_rev-vdW-DF2": {"bonded": "Si to 1 Co; H to 1 Co (×3); Si to 1 Co and 1 Si (×2)", "bonded_on_the_clean_face": "Si to 1 Co; H to 1 Co (×3); Si to 1 Co and 1 Si (×2)", "bonds_to_the_slab_Å": {"Si1–Co(s)": [2.31], "H3–Co(s)": [1.51], "Si5–Co(s)": [2.28], "Si5–Si(s)": [2.47], "H7–Co(s)": [1.53], "Si8–Co(s)": [2.27], "Si8–Si(s)": [2.43], "H11–Co(s)": [1.52]}, "own_bonds_Å": {"Si1–H2": 1.51, "Si1–H3": 1.86, "Si1–H4": 1.51, "Si1–Si5": 2.39, "Si5–H6": 1.51, "Si5–H7": 1.83, "Si5–Si8": 2.69, "Si8–H9": 1.5, "Si8–H10": 1.5, "Si8–H11": 1.77}, "bader_charge_e": -0.13, "bader_charges_e": {"Si1": 1.59, "Si5": 0.82, "Si8": 1.59}, "work_function_eV": {"the_layer_alone": 4.33, "with_it": 4.45}, "wavenumbers_cm-1": "135 141 158 179 238 246 277 302 391 393 410 427 430 455 528 581 630 651 666 682 767 850 898 901 930 1816 1844 1865 2031 2050 2053 2096 2117", "to_the_nearest_spectators_Å": ["H2–H(l) 2.06", "H4–H(l) 2.20", "Si8–H(l) 2.86"], "structure_Å": "Si1 0.00 0.00 1.98; H2 0.14 -0.94 3.16; H3 -1.34 -1.13 1.35; H4 -0.86 1.11 2.53; Si5 2.13 1.07 1.85; H6 2.57 1.56 3.21; H7 2.46 2.81 1.37; Si8 4.40 -0.38 1.91; H9 4.04 -1.55 2.77; H10 4.94 0.68 2.82; H11 6.03 -0.68 1.30; Co(s) -0.79 -0.82 -0.02; Si(s) 3.24 0.16 -0.16; Co(s) 2.26 2.31 -0.06; Co(s) 5.40 -0.78 -0.09; H(l) -0.28 -2.88 2.64; H(l) -2.69 2.31 2.30; H(l) 6.80 -1.36 3.11"}, "notes": ["Some of the clean face's values are from a cell of another width."], "doubts": ["Some of these results are doubtful; see the notes after them."], "notes_on_the_results": {"doubts": ["In rev-vdW-DF2 1 of 4 starts of Si3H8* didn't stay as they were. The lowest of those became SiH3SiH2SiH2* + H*, 0.04 eV below the given state, which may be short-lived.", "On PET-MAD 21 of 56 starts of Si3H8* broke up, so it may split where it reaches the slab, as most of those starts put it in a ready hole in the layer. Its state is only the lowest that stayed whole.", "In rev-vdW-DF2 2 of 4 starts of Si3H8* on the clean face didn't stay as they were. The lowest of those became SiH3SiH2SiH2* + H*, 0.19 eV above the given state, which may be short-lived.", "On PET-MAD 58 of 112 starts of Si3H8* on the clean face broke up, so it may split as it lands. Its state is only the lowest that stayed whole."]}, "run_times": ["a search for a fragment's layers with the learned potential PET-MAD (228 atoms): 5,561 s on 16 vCPUs (AMD EPYC).", "anneals by molecular dynamics, and relaxations with a learned potential, and not DFT (158 atoms): 165 s on one shared H100.", "relaxations with a learned potential, and not DFT, 2 runs (158 to 169 atoms): 2 s each on one shared H100.", "rev-vdW-DF2 relaxation of a slab in our DFT code, 8 runs (158 to 169 atoms): 189 to 693 s each on 16 vCPUs (AMD EPYC, Intel Xeon).", "rev-vdW-DF2 single point on a slab in our DFT code, with a search for lower electronic states, 7 runs (158 to 169 atoms): 51 to 4,342 s each on 16 vCPUs (AMD EPYC, Intel Xeon).", "a search for a fragment's poses with the learned potential PET-MAD (139 atoms): 1,536 s on 16 vCPUs (AMD EPYC).", "a search for a fragment's poses among spectators with the learned potential PET-MAD (169 atoms): 1,435 s on 16 vCPUs (AMD EPYC).", "r²SCAN+rVV10 single point on a slab in our DFT code, with a search for lower electronic states, 4 runs (158 to 169 atoms): 296 to 475 s each on 16 vCPUs (AMD EPYC, Intel Xeon).", "optB88-vdW single point on a slab in our DFT code, with a search for lower electronic states, 4 runs (158 to 169 atoms): 66 to 147 s each on 16 vCPUs (AMD EPYC, Intel Xeon).", "RPBE single point on a slab in our DFT code, with a search for lower electronic states, 4 runs (158 to 169 atoms): 49 to 126 s each on 16 vCPUs (AMD EPYC, Intel Xeon).", "rev-vdW-DF2 force constants of an adsorbate by finite differences in our DFT code, 2 runs (169 atoms): 910 to 2,202 s each on 16 vCPUs (AMD EPYC, Intel Xeon).", "rev-vdW-DF2 relaxation with a molecule's height held in our DFT code, with the learned potential PET-MAD choosing the steps, 2 runs (169 atoms): 144 to 238 s each on 16 vCPUs (AMD EPYC, Intel Xeon)."]}